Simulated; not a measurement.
{"property": "adsorption energy", "adsorbate": "TiBr4", "adsorbate_name": "titanium tetrabromide", "adsorbate_formula": "Br4Ti", "surface": "bare monoclinic ZrO₂(-111)", "series": ["Adsorption of compounds of Ti on bare monoclinic ZrO₂(-111), changing the ligands", "Adsorption of TiBr4 on bare oxides, changing the oxide"], "definition": "The energy of the slab with one adsorbate, less those of the relaxed clean slab and the free adsorbate, so that a negative one means binding. It has no zero-point, thermal or spin–orbit term.", "method": "Plane-wave PAW DFT, with a dipole correction and Gaussian smearing of 0.01 eV, extrapolated to none. r²SCAN+rVV10 relaxed the slabs at a cutoff of 570 eV with the Γ point. rev-vdW-DF2, RPBE-D3, HSE06-D3 and ωB97M-V are self-consistent single points on those structures, at 510 eV (570 for ωB97M-V). D3 is the dftd3 library's, with zero damping for RPBE and Becke–Johnson damping for HSE06. The free adsorbate is in a box, at Γ. The DFT code's cutoffs are the middle of a smooth edge, and its single points have its search for lower electronic states. The slab's runs have no spin, and that with the adsorbate was tested for a magnetic state.", "slab": "The slab was cut from the bulk crystal, with 3 trilayers, of which the lowest is held. Its back is bare and relaxed. Its cell has 72 O and 36 Zr, and one adsorbate on one side, which is 0.75 per nm².", "search": "The learned potential PET-MAD with D3 and another learned potential proposed poses from 208 starts and 48 further moves. DFT took a few steps in 10 trials, and went on to relax 3. The search was for the whole molecule, and didn't look for its reactions, whose products may lie much lower. Starts were put in contact, so a barrier may lie between the gas and a structure here.", "known_errors": "Against 25 measured energies of small molecules on bare MgO, TiO₂ and ZnO, r²SCAN+rVV10 passed our check. It missed them by 0.12 eV on average (20% of their mean), always binding too strongly, and changes between like cases by 0.08 eV (23%). The other methods' errors in the energies were 9% in rev-vdW-DF2, 17% in RPBE-D3, 24% in HSE06-D3 and 19% in ωB97M-V. None of those adsorbates had Br or Ti, so this case counts as unchecked. In 76 adsorptions of molecules on silicon and, less often, its oxide and nitride, mostly weak ones, the mean differences from our values corrected to CCSD(T) were 8% (0.05 eV) for r²SCAN+rVV10, 10% for rev-vdW-DF2, 12% for ωB97M-V, 15% for RPBE-D3 and 17% for HSE06-D3. In 70 random cases, two searches that were at least as thorough as this one differed by over 0.05 eV in five (by up to 1.2 eV, or about 50%), and in a sixth only one of them found a minimum with the molecule whole. So a lower structure is missed in a few per cent or more. In 25 cases, 1.3 to 2 times the area moved the energy by 0.02 eV on average (1%), and 0.19 at most. In 27 cases on nine crystalline faces, a slab half as thick again moved it by 0.01 eV on average (1%) and 0.08 at most, but on rutile TiO₂(110) the thickness moved it by up to 0.3 eV (12%).", "adsorption_energy_eV": {"r²SCAN+rVV10": -3.13, "rev-vdW-DF2": -2.62, "RPBE-D3": -2.43, "HSE06-D3": -3.65, "ωB97M-V": -3.44}, "agreement": "The 5 functionals agree on the sign. They span 1.22 eV, or 39% of r²SCAN+rVV10's value.", "log10_of_the_desorption_rate_per_s": {"about": "Only an estimate, which takes the binding energy for the barrier. Its prefactor of 1e16 per second is assumed, and could be off by two or three powers of ten. Each 0.1 eV of error in the energy is about another, and r²SCAN+rVV10 mostly binds too strongly, so the true rate is probably higher, and may lie outside the range. A reaction may come first.", "150 °C": {"r²SCAN+rVV10": -21, "range_over_the_functionals": [-27, -13]}, "300 °C": {"r²SCAN+rVV10": -12, "range_over_the_functionals": [-16, -5]}}, "in_r²SCAN+rVV10": {"geometry": {"about": "A bond here is a distance within 0.4 Å of the sum of two covalent radii, or 0.3 Å with H.", "binding": "Its Ti is bonded to 1 O of the surface; 3 of its Br are each bonded to 1 Zr of the surface.", "bonds_to_the_surface": {"adsorbate Ti (which had bonds to 4 Br) to surface O (which had bonds to 2 Zr)": {"ang": [1.74], "bond_index_ICOBI": [1.27]}, "adsorbate Br (which had bonds to 1 Ti) to surface Zr (which had bonds to 6 O)": {"ang": [2.92, 2.94, 3.0], "bond_index_ICOBI": [0.36, 0.34, 0.27]}}, "height_of_its_lowest_Br_over_the_outermost_O_ang": 1.21, "its_most_changed_bonds_free_and_adsorbed_ang": {"Br–Ti": [[2.32, 2.71], [2.321, 2.52], [2.32, 2.474], [2.321, 2.349]]}, "largest_move_in_the_slab_but_for_H_ang": {"O": 0.29}, "shortest_distance_to_its_periodic_images_ang": 7.49}, "parts_of_the_energy_eV": {"straining_the_slab": 1.97, "straining_the_adsorbate": 2.46, "joining_the_two_in_those_shapes": -7.56}, "rVV10's_term_within_the_whole_eV": -0.66, "bader_charges_e": {"net_on_the_adsorbate's_atoms": -0.26, "at_its_closest_bonds_before_and_after": {"adsorbate Ti (which had bonds to 4 Br)": [1.87, 2.02], "surface O (which had bonds to 2 Zr)": [-1.21, -1.16], "adsorbate Br (which had bonds to 1 Ti)": [-0.47, -0.57], "surface Zr (which had bonds to 6 O)": [2.65, 2.65]}}, "dipole_of_the_free_adsorbate_debye": 0.0, "shift_of_the_vacuum_level_on_adsorption_eV": 0.48, "vibrations": {"about": "Harmonic and unscaled. The slab is fixed but for atoms bonded to the adsorbate (unless 6.5 or more times as heavy as their partner), so some modes are partly the slab's. The zero-point change is with all of it fixed. The adsorbed list has only modes with over 12% of their kinetic energy on the adsorbate, so it may lack the Ti–O stretching against the surface, in which mostly the slab's lighter atom moves. Modes against the surface are rough, and those under 100 cm⁻¹ aren't listed.", "free_per_cm": [396, 395, 395, 232], "adsorbed_per_cm": [805, 385, 308, 263, 254, 229, 193, 150, 130, 120, 117, 102], "change_of_zero_point_energy_on_adsorption_eV": 0.02}, "other_relaxed_structures": [{"binding": "It is split into Br3Ti (bonded to the surface's O and Zr) and Br (bonded to the surface's Zr). Within the adsorbate 1 Br–Ti bond opened.", "energy_from_the_same_zero_eV": -3.03}], "structure": {"about": "In Å, from the slab's nearest atom, with z along the outward normal.", "cell_ang": [[11.97, 0.0, 0.0], [-4.981, 11.115, 0.0], [0.0, 0.0, 30.0]], "adsorbate": ["Ti -0.32 -0.73 1.55", "Br -2.11 1.02 1.87", "Br 1.38 -2.79 1.12", "Br -1.97 -2.56 1.72", "Br 1.10 0.05 3.24"], "nearest_atoms_of_the_slab": ["O 0.00 0.00 0.00", "Zr -1.77 1.15 -1.02", "Zr 0.91 -4.08 -1.47", "Zr -2.28 -2.86 -1.25", "O 2.90 -4.58 -0.79", "O 2.88 -0.67 -0.66", "O -0.29 -2.24 -1.54", "O -2.83 -0.76 -0.78", "O -2.81 3.02 -0.63", "O -3.48 -4.46 -0.60", "Zr 4.02 -2.62 -0.97", "O 2.15 -2.52 -2.28", "Zr 1.09 -0.71 -1.74", "O -1.02 -4.61 -1.05", "O -0.33 2.69 -0.97"]}}, "orbital_levels_from_the_vacuum_eV": {"about": "A thin slab's edges differ from a thick crystal's, and may be those of either face. An empty level within 1.2 eV of the vacuum is left out.", "r²SCAN+rVV10": {"clean_slab_over_the_whole_zone": {"highest_filled": -6.85, "lowest_empty": -2.74}, "free_adsorbate": {"highest_filled": -7.85, "lowest_empty": -4.44}, "with_the_adsorbate_on_the_mesh": {"highest_filled": -7.32, "lowest_empty": -4.81, "shares_of_those_on_the_adsorbate": [0.72, 0.97]}}, "HSE06": {"clean_slab_over_the_whole_zone": {"highest_filled": -7.54, "lowest_empty": -2.34}, "free_adsorbate": {"highest_filled": -8.35, "lowest_empty": -4.05}, "with_the_adsorbate_on_the_mesh": {"highest_filled": -7.83, "lowest_empty": -4.33, "shares_of_those_on_the_adsorbate": [0.83, 0.97]}}}, "runs_below": "They are those on the slab with its adsorbate, and any that ran out of memory. The references' had like inputs, and are left out with their warnings. The first steps were stopped after six on purpose, which the DFT code can call a failure.", "run_times": ["relaxations with a learned potential, and not DFT (113 atoms): 10 s on one shared H100.", "search for poses with the learned potential PET-MAD-S 1.6.0 and D3 (113 atoms): 1,030 s on 16 vCPUs (AMD EPYC).", "r²SCAN+rVV10 first steps from several poses in the DFT code, 3 runs (113 atoms): 198 to 623 s each on 8 vCPUs (AMD EPYC, Intel Xeon).", "r²SCAN+rVV10 relaxation, 2 runs (113 atoms): 153 to 287 s each on 8 vCPUs (AMD EPYC, Intel Xeon).", "r²SCAN+rVV10 forces at displaced structures, for vibrations, in the DFT code (113 atoms): 1,929 s on 8 vCPUs (AMD EPYC).", "r²SCAN+rVV10 single point, 2 runs (113 atoms): 243 to 263 s each on 8 vCPUs (AMD EPYC, Intel Xeon).", "rev-vdW-DF2 and RPBE single points (113 atoms): 126 s on 8 vCPUs (Intel Xeon).", "HSE06 single point (113 atoms): 474 s on 8 vCPUs (AMD EPYC).", "run in the DFT code that needed more memory: 1,963 s on 8 vCPUs (Intel Xeon).", "ωB97M-V single point (113 atoms): 947 s on 16 vCPUs (AMD EPYC)."]}